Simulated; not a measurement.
{"formula": "CsSm(CO3)2", "space_group": "C2/c", "property": "point defect", "of": {"defect": "interstitial H"}, "method": {"name": "DD-RSH-CAM supercell at one k-point, with the atoms held where r²SCAN left them after a search in PBEsol, and corrected for its size", "program": "VASP 6.6.1, with our DFT code for the band gap and the permittivities, and pydefect 0.10.1 for the correction", "known_error": "Hydrogen's levels were 0.13 eV from measured ones on average in eight semiconductors, though in wide gaps it came out deep where a shallow state is also seen."}, "notes": ["Charges from +1 to −1 were calculated, in a supercell of 80 atoms whose images lie 9.5 Å apart. There, at one mean-value k-point, away from Γ, VASP relaxed ten defect structures with PBEsol, and then, with r²SCAN, the best at each charge that the defect held. A relaxation stops, often at its first step in the second functional, once it is predicted to gain under 4 meV more in the first or 8 meV in the second, and that gain is counted. One that runs out of steps may have up to 50 meV left. The size correction (after Kumagai and Oba) uses a static permittivity of 7.7 to 8.0 by axis.", "Only its likeliest places were calculated, so a lower one may have been missed. Only the nearest neighbours are listed, so longer bonds may be left out.", "In our tests on nine oxides of Zn, Cd or main-group metals, DD-RSH-CAM's gap was always wider than the measured one, by 0.7 eV on average. So this gap may be too wide, and levels may lie nearer one edge or both than is given.", "The remaining notes are on the crystal's structure and ground state.", "Sm is calculated as trivalent, with its 4f electrons held in the core, so their moment and levels are left out. Its PAW file is pslibrary's, regenerated with an added f projector that was set by agreement with VASP.", "Sm's empty 4f level may really lie below the conduction band, and narrow the gap.", "The gap in r²SCAN is usually too narrow, unless a real 4f level lies inside it."], "caution": "Some of these results are doubtful; see the notes after them.", "values": {"host_band_gap_eV": 8.8, "stable_charges": [1, -1], "transition_levels": [{"charges": "+1/-1", "above_valence_band_eV": 5.73, "below_conduction_band_eV": 3.07}]}, "structure": {"cell": {"a": 9.132, "b": 9.396, "c": 7.411, "beta": 111.13}, "sites": [["Cs", "4e", 0, 0.1, 0.25], ["Sm", "4e", 0, 0.5951, 0.25], ["C", "8f", 0.2207, 0.3739, 0.2401], ["O", "8f", 0.0855, 0.3811, 0.0971], ["O", "8f", 0.1779, 0.2202, 0.753], ["O", "8f", 0.2438, 0.4671, 0.3742]], "relaxed_in": "r²SCAN", "starting_structure": "a calculated one from the Alexandria database"}, "ground_state": {"method": "r²SCAN", "program": "our DFT code", "energy_above_hull_meV_per_atom": 13, "magnetic_order_without_4f_moments": "none"}, "notes_on_the_results": {"notes": ["VASP then ran DD-RSH-CAM on four of the defect's structures and on the perfect cell, with the atoms held. Those are the states that were stable in r²SCAN or might become so, and the hybrid hasn't tested any other charge. The valence-band top is the perfect cell's highest level, moved by r²SCAN's step from its k-point to the true top, and the gap of 8.8 eV is DD-RSH-CAM's by our DFT code. The 4f electrons of Sm are held in the core, so any band edge, level or trapping that they would bring is left out. DD-RSH-CAM's share of exact exchange falls from 100% at short range to 36% at long range, which is the inverse of the crystal's electronic permittivity, and is half way between at 0.4 Å.", "As the Fermi level rises through the gap, the defect's charge goes from +1 to −1. (+1/−1) lies 5.73 eV above the valence-band top and 3.07 eV below the conduction-band bottom. It takes more than one electron at once (negative U), and there the charge 0 lies 1.34 eV higher.", "Counting from the valence-band top, the study from r²SCAN's energies, in HSE06's gap of 6.0 eV, has (+1/−1) at 3.67 eV. That puts (+1/−1) 2.38 eV below HSE06's conduction-band bottom.", "At a charge of +1, it has 1 O at 1.06 Å, and one O atom has moved 0.9 Å towards it. At a charge of −1, it has 1 C at 1.11 Å.", "At a charge of −1, DD-RSH-CAM leaves a force of 1.1 eV/Å, net of any in the perfect cell, on an atom, so that state might gain up to some tenths of an eV by relaxing.", "The remaining notes are on the crystal's structure and ground state.", "The crystal lies 13 meV per atom above another structure of this formula, one built by analogy with a form of CsPrC₂O₆, in space group P-1."]}, "run_times": {"this_property": ["Our DFT code, r²SCAN DFPT permittivity and Born charges with their ground state (20 atoms, 36 k-points): 1.9 min on 16 vCPUs (Intel Xeon).", "Our DFT code, RPA@r²SCAN dielectric matrix at one q-point with its ground state (20 atoms, 2 k-points, 1,237 empty bands, 150 eV screening cutoff): 29 s on 16 vCPUs (Intel Xeon).", "Our DFT code, DD-RSH-CAM single point (20 atoms, 18 k-points): 61 s on 16 vCPUs (Intel Xeon).", "Our DFT code, DD-RSH-CAM's screened stand-in single point with band energies (20 atoms, 18 k-points, bands at 1 k-point): 65 s on 16 vCPUs (Intel Xeon).", "Our DFT code, r²SCAN single point (20 atoms, 36 k-points): 16 s on 4 vCPUs (Intel Xeon).", "Our DFT code, HSE06 single point with band energies (20 atoms, 18 k-points, bands at 1 k-point): 37 s on 16 vCPUs (AMD EPYC).", "Our DFT code, r²SCAN single point with band energies (20 atoms, 63 k-points, bands at 4 k-points): 33 s on 4 vCPUs (Intel Xeon).", "Our DFT code, r²SCAN DFPT Γ-point phonons, permittivity and Born charges with their ground state (20 atoms, 36 k-points): 3.6 min on 16 vCPUs (AMD EPYC).", "pydefect, finite-size charge corrections, 20 runs: 2 to 4 s each on 4 vCPUs, summing to 51 s.", "Its runs, timed or not, include those on the perfect crystal, and the semilocal search for the defect's structures."]}}